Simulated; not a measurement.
{"formula": "RbLiB2Br8", "space_group": "R-3", "property": "effective masses", "method": {"name": "r²SCAN+rVV10 without spin–orbit coupling or phonons, as the bare bands' conductivity masses, averaged over each edge's carriers at 300 K", "program": "The DFT code and BoltzTraP2 26.3.1", "known_error": "We have no test on bands as narrow as its holes', whose masses depend strongly on the functional, and whose real carriers often hop as small polarons, while in our tests the electrons' masses of 12 semiconductors were 8% off HSE06's."}, "notes": ["A carrier's mass is the harmonic mean over directions.", "The distance to the next band is the least at one k-point, among the states within 0.1 eV of the edge.", "Coordinates of k are in the reciprocal axes of the conventional cell.", "The remaining notes are on the crystal's structure and ground state.", "The gap of a halide in r²SCAN+rVV10 is typically 25 to 35% too narrow, by our tests."], "values": {"electron_mass_mₑ": 1.4, "electron_masses_by_direction_mₑ": {"in the ab plane": 0.95, "along c": 24}, "electron_density_of_states_mass_mₑ": 5.9, "effective_density_of_conduction_states_at_300_K_per_cm3": 3.6e+20, "conduction_bottom_at": "near k = (0.61, −0.3, 1.26)", "distance_to_the_next_conduction_band_eV": 0.0, "hole_mass_mₑ": 4.6, "hole_masses_by_direction_mₑ": {"in the ab plane": 5.4, "along c": 3.6}, "hole_density_of_states_mass_mₑ": 12, "effective_density_of_valence_states_at_300_K_per_cm3": 1.1e+21, "valence_top_at": "near k = (0.19, 0.39, 0.76)", "distance_to_the_next_valence_band_eV": 0.0}, "structure": {"cell": {"a": 6.324, "c": 27.557}, "sites": [["Rb", "3a", 0, 0, 0], ["Li", "3b", 0, 0, 0.5], ["B", "6c", 0, 0, 0.2499], ["Br", "6c", 0, 0, 0.323], ["Br", "18f", 0.0057, 0.3073, 0.7736]], "relaxed_in": "r²SCAN+rVV10", "starting_structure": "a calculated one from the Alexandria database"}, "ground_state": {"method": "r²SCAN+rVV10", "program": "dft", "energy_above_hull_meV_per_atom": 10, "magnetic_order": "none"}, "run_times": {"this_property": ["r²SCAN+rVV10 single point with band energies, 6 runs (12 atoms, 32 k-points): from 8 s (bands at 35 k-points) to 18 s (bands at 265 k-points) on 16 vCPUs (Intel Xeon), summing to 74 s.", "r²SCAN+rVV10 single point with band energies (12 atoms, 32 k-points, bands at 2 k-points): 13 s on 4 vCPUs (Intel Xeon).", "BoltzTraP2, band interpolation and Boltzmann transport (12 atoms, 9 bands, 675 irreducible k-points): 24 s on 4 vCPUs (AMD EPYC).", "Together these used 22 vCPU-minutes."]}}